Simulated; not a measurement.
{"formula": "BaSO4", "space_group": "Pnma", "property": "point defect", "of": {"defect": "F on O's site", "site": ["O", "4c", 0.1851, 0.25, 0.5502]}, "method": {"name": "DD-RSH-CAM supercell at one k-point, with the atoms held where r²SCAN left them after a search in PBEsol, and corrected for its size", "program": "VASP 6.6.1, with our DFT code for the band gap and the permittivities, and pydefect 0.10.1 for the correction", "known_error": "Seventeen donors' levels were 0.19 eV from measured ones on average, but the six deeper than 0.1 eV were 0.4 off and the worst 1.7."}, "notes": ["VASP then ran DD-RSH-CAM on four of the defect's structures and on the perfect cell, with the atoms held. Those are the states that were stable in r²SCAN or might become so, and the hybrid hasn't tested any other charge. The valence-band top is the perfect cell's highest level, moved by r²SCAN's step from its k-point to the true top, and the gap of 10.7 eV is DD-RSH-CAM's by our DFT code. DD-RSH-CAM's share of exact exchange falls from 100% at short range to 37% at long range, which is the inverse of the crystal's electronic permittivity, and is half way between at 0.3 Å.", "Only the nearest neighbours are listed, so longer bonds may be left out.", "In our tests on nine oxides of Zn, Cd or main-group metals, DD-RSH-CAM's gap was always wider than the measured one, by 0.7 eV on average. So this gap may be too wide, and levels may lie nearer one edge or both than is given.", "The remaining notes are on the crystal's structure and ground state.", "The gap in r²SCAN is typically 20 to 30% too narrow, by our tests."], "caution": "Some of these results are doubtful; see the notes after them.", "values": {"host_band_gap_eV": 10.66, "stable_charges": [1, -1], "transition_levels": [{"charges": "+1/-1", "above_valence_band_eV": 5.41, "below_conduction_band_eV": 5.26}]}, "structure": {"cell": {"a": 8.905, "b": 5.454, "c": 7.177}, "sites": [["Ba", "4c", 0.1845, 0.25, 0.1578], ["S", "4c", 0.0635, 0.25, 0.6906], ["O", "4c", 0.1851, 0.25, 0.5502], ["O", "4c", 0.4135, 0.25, 0.8941], ["O", "8d", 0.0807, 0.0291, 0.8115]], "relaxed_in": "r²SCAN", "starting_structure": "a measured one from the Crystallography Open Database"}, "ground_state": {"method": "r²SCAN", "program": "our DFT code", "energy_above_hull_meV_per_atom": 0, "magnetic_order": "none"}, "notes_on_the_results": {"notes": ["Charges from +1 to −1 were calculated, in a supercell of 96 atoms whose images lie 11.4 Å apart. There, at one mean-value k-point, away from Γ, VASP relaxed 13 defect structures with PBEsol, and then, with r²SCAN, the best at each charge that the defect held. A relaxation stops, often at its first step in the second functional, once it is predicted to gain under 4 meV more in the first or 8 meV in the second, and that gain is counted. One that runs out of steps may have up to 50 meV left. The size correction (after Kumagai and Oba) uses a static permittivity of 8.5 to 16.0 by axis. Of three sites it is on the one that is lowest at a charge of +1, by 0.00 and 0.04 eV in PBEsol. Its other charges were started only there, and on another site its levels may differ.", "As the Fermi level rises through the gap, the defect's charge goes from +1 to −1. (+1/−1) lies 5.41 eV above the valence-band top and 5.26 eV below the conduction-band bottom. It takes more than one electron at once (negative U), and there the charge 0 lies 0.76 eV higher.", "Counting from the valence-band top, the study from r²SCAN's energies, in HSE06's gap of 8.1 eV, has (+1/0) unsettled at 3.14 eV; (0/−1) at 3.57 eV. That puts (0/−1) 4.55 eV below HSE06's conduction-band bottom. That study's energy at a charge of 0 isn't plain r²SCAN's, whose self-interaction tends to spread a carrier. The trapped hole's energy is taken from its orbital, as calculated in the same structure without that carrier.", "At a charge of +1, it has 1 S at 1.62 Å, where O had 1 S at 1.48 Å. At a charge of −1, it has 7 O at 2.64 to 3.05 Å, 2 S at 2.69 to 3.13 Å and 3 Ba at 2.70 Å, where O had 1 S at 1.48 Å, 2 O at 2.41 Å and 1 Ba at 2.82 Å, and lies 1.1 Å off the site, and one O atom has moved 0.8 Å away from the defect's site.", "At a charge of −1, DD-RSH-CAM leaves a force of 2.1 eV/Å, net of any in the perfect cell, on an atom, so that state might gain up to some tenths of an eV by relaxing. With self-interaction taken out, the study in r²SCAN traps a hole 3.57 eV from the valence-band top, at a charge of 0. Methods can differ by half an eV or more on such a carrier, even on one structure.", "The remaining notes are on the crystal's structure and ground state.", "Learned potentials relaxed some other structures of this formula and put them higher, and DFT didn't calculate them, so one may still be lower."]}, "run_times": {"this_property": ["Our DFT code, r²SCAN DFPT permittivity and Born charges with their ground state (24 atoms, 36 k-points, further k-points of its own for the field's response): 17 s on 16 vCPUs (AMD EPYC).", "Our DFT code, RPA@r²SCAN dielectric matrix at one q-point with its ground state (24 atoms, 2 k-points, 1,454 empty bands, 150 eV screening cutoff): 45 s on 16 vCPUs (AMD EPYC).", "Our DFT code, DD-RSH-CAM single point (24 atoms, 16 k-points): 72 s on 16 vCPUs (AMD EPYC).", "Our DFT code, DD-RSH-CAM's screened stand-in single point with band energies (24 atoms, 16 k-points, bands at 2 k-points): 86 s on 16 vCPUs (AMD EPYC).", "Our DFT code, r²SCAN single point (24 atoms, 36 k-points): 12 s on 4 vCPUs (AMD EPYC).", "Our DFT code, HSE06 single point with band energies (24 atoms, 16 k-points, bands at 2 k-points): 74 s on 16 vCPUs (AMD EPYC).", "Our DFT code, r²SCAN single point with band energies (24 atoms, 64 k-points, bands at 4 k-points): 21 s on 4 vCPUs (AMD EPYC).", "Our DFT code, r²SCAN DFPT Γ-point phonons, permittivity and Born charges with their ground state (24 atoms, 36 k-points, further k-points of its own for the field's response): 50 s on 16 vCPUs (AMD EPYC).", "pydefect, finite-size charge corrections, 18 runs: 2 to 4 s each on 4 vCPUs, summing to 41 s.", "Its runs, timed or not, include those on the perfect crystal, and the semilocal search for the defect's structures."]}}